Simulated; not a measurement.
{"formula": "AgBi5Nb4O18", "space_group": "Cm", "property": "spin–orbit splittings at the band edges", "method": {"name": "r²SCAN with spin–orbit coupling", "program": "dft", "known_error": "In our tests on 11 semiconductors with no atom heavier than tellurium, r²SCAN's split-off energies were typically 5% under the measured ones (in Carrier and Wei, arXiv:cond-mat/0403409), while its gaps are usually too narrow, and its spin splittings have had only one test against measurement (Sakano et al., arXiv:1205.3005)."}, "notes": ["The bands, and so the gap, were made self-consistent with spin–orbit coupling, with no atom moved.", "Coordinates of k are in the reciprocal axes of the conventional cell.", "The remaining notes are on the crystal's structure and ground state.", "r²SCAN puts Cu's and Ag's filled d levels too high, so such a compound's gap is typically 0.8 to 1.5 eV too narrow, and can close.", "With spin–orbit coupling a gap in r²SCAN is usually too narrow, so it needn't be nearer the real one than the gap without."], "structure": {"cell": {"a": 5.502, "b": 25.062, "c": 5.548, "beta": 90.82}, "sites": [["Ag", "2a", 0.0002, 0, -0.0003], ["Bi", "2a", 0.4825, 0, 0.538], ["Bi", "4b", 0.0414, 0.3008, 0.5609], ["Bi", "4b", 0.4865, 0.2999, 0.0598], ["Nb", "4b", 0.0022, 0.0837, 0.4867], ["Nb", "4b", 0.5, 0.0849, 0.9927], ["O", "2a", 0.0877, 0, 0.4424], ["O", "2a", 0.4477, 0, 0.9347], ["O", "4b", 0.0815, 0.3434, 0.9502], ["O", "4b", 0.222, 0.0917, 0.1744], ["O", "4b", 0.2238, 0.4317, 0.2484], ["O", "4b", 0.2465, 0.2506, 0.2743], ["O", "4b", 0.2783, 0.2494, 0.7763], ["O", "4b", 0.2974, 0.4339, 0.7417], ["O", "4b", 0.3153, 0.0841, 0.6621], ["O", "4b", 0.4452, 0.343, 0.4717]], "relaxed_in": "r²SCAN", "starting_structure": "a calculated one from the Materials Project"}, "values": {"r²SCAN_gap_without_the_coupling_eV": 2.48, "r²SCAN_gap_with_the_coupling_eV": 2.25, "valence_top_at": "near k = (0.5, 0.17, 0.25)", "conduction_bottom_at": "near k = (0.07, 0.96, −0.03)", "valence_spin_splitting_meV": 48, "conduction_spin_splitting_meV": 110, "conduction_spin_splitting_coefficient_α_eV_Å": 0.75}, "ground_state": {"method": "r²SCAN", "program": "dft", "energy_above_hull_meV_per_atom": 10, "magnetic_order": "none"}, "notes_on_the_results": {"notes": ["Without the coupling, neither edge is a threefold level that lies clear of the other bands, so no split-off energy is given.", "Spins at the valence edge: the band's two branches lie 48 meV apart, with their spins along [0 1 0]. The edge is a valley away from the k-points at which time reversal makes them meet, so it has no linear coefficient. Of such points the band comes nearest to the edge at the zone-boundary point k = (0.5, 0.5, −0.5), 15 meV lower, near which its branches part by 2αk, with α of 0.20 eV Å along [2 0 3] and next to nothing across it.", "Spins at the conduction edge: the band's two branches lie 113 meV apart. The edge lies 0.086 Å⁻¹ from the zone-boundary point k = (0, 1, 0), where time reversal makes them meet, and 29 meV lower than the band there. Near that point they part by 2αk, with a linear coefficient α of 0.75 eV Å roughly along [3 0 −1], 0.27 along [0 1 0], and next to nothing at right angles to both. The spins turn the opposite way to k as k goes round the point, in Dresselhaus's pattern. Their component along any one axis makes up at most 57% of their squared length, with each direction of k weighted by its splitting squared. Rashba's pattern makes up 1% of the spins' squared length, with the same weights."]}, "run_times": {"this_property": ["r²SCAN+SOC single point with band energies (28 atoms, 36 k-points, with a search for the band edges over many further k-points): 2.4 min on 16 vCPUs (AMD EPYC)."]}}